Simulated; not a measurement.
{"formula": "SrCr2O4", "space_group": "Pmmn", "property": "barrier to an ion's migration", "of": {"ion": "O", "charge": -2, "mechanism": "vacancy", "path": "the easiest that leads in all three directions"}, "method": {"name": "r²SCAN+U (U = 1 eV on Cr) in a supercell, on paths from nudged elastic bands in the learned potential PET-OMat", "program": "The DFT code, with UPET 0.3.1 and ASE 3.30 for the paths", "known_error": ""}, "notes": ["The barrier is the least energy, above the lowest form of one isolated vacancy, at which the hops that were found join into one network in three directions. The energy to make the vacancy, its binding to other defects, and zero-point motion are left out.", "The supercell has 56 atoms and repeats every 7.8 Å, with the crystal's lattice held. The vacancy is made by removing O²⁻, against a uniform background charge, so no polaron goes with it.", "The potential's own figures come from structures that the learned potential PET-OMat relaxed and DFT didn't. The potential was trained on PBE, and has no notion of charge.", "The limiting hop is that of DFT's path, and needn't be the one that sets the potential's own barrier.", "An element's sites are numbered in the order in which the structure lists them.", "The search follows a limited number of forms and hops, and can miss a lower path.", "Fixed settings of the search for hops, unless a run says otherwise: BFGS relaxes the defect's forms to 0.015 eV/Å or for 150 steps, whichever comes first. Each hop is first relaxed halfway along, in up to 5 of the roomiest ways past the atoms in between. Only hops that may bear on a barrier, and a few more, get a band, by one of those ways. Another way gets one only if its middle lies below that band's top, so a lower way can be missed. A band starts with 5 to 9 images between its ends, and has springs of 1 eV/Å² and the improved tangent. FIRE moves it to 0.3 eV/Å or for 25 steps, and then, with its top image climbing and looser limits for the others, to 0.04 eV/Å or for 80 steps. A band that passes a resting place is split there. A top image that hasn't settled is then moved on its own, by BFGS. A hop is given up if its ends relax to other places, if over 0.12 eV/Å is left on its top image, or if an atom jumps over 2.2 Å between images. In a larger cell BFGS relaxes each form and saddle to 0.01 eV/Å or for 110 steps, with a saddle kept from moving along its unstable mode, or along its band if none is found. It counts as lost there if its fastest atom's distance to one of its 4 nearest neighbours changes by over 0.3 Å. Any band still running 120 minutes into the search is stopped, and so is any relaxation at 180 minutes.", "Fixed settings of the denser bands in PET-OMat: up to 12 hops that still have no saddle, and may decide the easiest path or the barrier that was asked for, get such bands from two starts, and keep the lower. Those have 7 to 35 images between their ends, whatever number the run has set, and springs of 5 eV/Å². FIRE moves them whole for up to 250 steps, and only then do their top images climb, by BFGS. They are given up 220 minutes into the search, and in this potential the search's other two limits on time are 180 minutes longer than usual.", "Fixed settings of DFT's correction of a hop: it takes up to 10 quasi-Newton steps, which start from the potential's force constants and move no atom over 0.2 Å. They end once the next is predicted to change the energy by under 0.02 eV, or 0.06 after the last that is allowed, and that change is added. A saddle whose first forces reach 0.15 eV/Å (rms) is also tested by a step off it, if any step is left.", "The remaining notes are on the crystal's structure and ground state.", "In our tests on oxides, the gap in r²SCAN with a U missed measured ones by 0.5 eV on average, and was about as often too wide as too narrow.", "r²SCAN+U can choose the wrong magnetic order, or give one to a crystal that really has none."], "caution": "Some of these results are doubtful; see the notes after them.", "values": {"barrier_in_all_three_directions_eV": 2.88, "hops_calculated_in_DFT": [{"between": "O2 and O1", "length_Å": 2.94, "direction": "along a", "saddle_above_the_lowest_form_eV": 1.56}, {"between": "O2 and O3", "length_Å": 2.92, "direction": "along ⟨102⟩", "saddle_above_the_lowest_form_eV": 1.75}, {"between": "O2 and O1", "length_Å": 2.69, "direction": "along ⟨012⟩", "saddle_above_the_lowest_form_eV": 1.82}, {"between": "O2 and O3", "length_Å": 2.98, "direction": "along ⟨102⟩", "saddle_above_the_lowest_form_eV": 1.86}, {"between": "O1 and O3", "length_Å": 2.97, "direction": "along ⟨102⟩", "saddle_above_the_lowest_form_eV": 1.87}, {"between": "O2 and O3", "length_Å": 2.69, "saddle_above_the_lowest_form_eV": 2.16}, {"between": "O1 and O3", "length_Å": 2.96, "direction": "along ⟨102⟩", "saddle_above_the_lowest_form_eV": 2.44}, {"between": "O1 and O1", "length_Å": 3.69, "direction": "along b", "saddle_above_the_lowest_form_eV": 2.88}, {"between": "O2 and O2", "length_Å": 3.85, "direction": "along b", "saddle_above_the_lowest_form_eV": 3.01}, {"between": "O3 and O3", "length_Å": 3.64, "direction": "along b", "saddle_above_the_lowest_form_eV": 3.52}, {"between": "O1 and O3", "length_Å": 4.72, "saddle_above_the_lowest_form_eV": 4.54}, {"between": "O2 and O3", "length_Å": 4.78, "saddle_above_the_lowest_form_eV": 4.56}, {"between": "O2 and O1", "length_Å": 4.78, "saddle_above_the_lowest_form_eV": 4.74}], "energy_above_the_lowest_form_eV": {"O2": 0.0, "O1": 0.27, "O3": 0.61}, "neighbours_of_the_moving_ion": {"at_the_limiting_saddle": "3 Sr at 2.39 to 2.70 Å, 1 more Sr at 2.99 Å and 2 Cr at 3.05 to 3.08 Å", "nearest_other_atom_there": "O at 3.13 Å", "nearest_Sr_there_had_they_not_moved": "2.14 to 3.11 Å", "nearest_Sr_when_it_is_on_its_lattice_site": "1 at 2.42 Å"}, "by_the_learned_potential_alone": {"barrier_in_all_three_directions_without_size_correction_eV": 3.68, "energies_along_the_limiting_hop_without_size_correction_eV": [0.05, 0.76, 1.85, 2.61, 2.93, 2.61, 1.83, 0.76, 0.07], "limiting_hop_bows_by_Å": 0.8}}, "structure": {"origin_choice": 2, "cell": {"a": 5.88, "b": 11.648, "c": 5.133}, "sites": [["Sr", "2a", 0.25, 0.25, 0.1387], ["Sr", "2b", 0.25, 0.75, 0.4557], ["Cr", "4c", 0, 0, 0], ["Cr", "4e", 0.25, 0.0068, 0.5036], ["O", "4e", 0.25, 0.0915, 0.8346], ["O", "4e", 0.25, 0.5849, 0.1731], ["O", "8g", 0.003, 0.594, 0.6662]], "relaxed_in": "r²SCAN+U (U = 1 eV on Cr)", "starting_structure": "a measured one from the Crystallography Open Database"}, "ground_state": {"method": "r²SCAN+U", "program": "dft", "energy_above_hull_meV_per_atom": 0, "magnetic_order": "antiferromagnetic"}, "notes_on_the_results": {"notes": ["As the potential relaxes it in this supercell, without DFT, the vacancy is lowest at O2. It is 0.05 eV higher at O1 and 0.29 eV higher at O3.", "The barrier isn't corrected for the strain between the defect and its periodic copies, which is often worth 0.1 eV. The potential's correction, from a cell of 224 atoms (15.5 Å), wasn't applied, since the potential misses r²SCAN+U's energy for a form or saddle here by over 0.2 eV. With the larger cell's energies, the potential's own barrier would go from 3.68 to 3.15 eV. No elastic band was run there, and its forms and saddles were only relaxed again, so one of them may have turned into another.", "The supercell's net moment is 0.0 μB with the vacancy at rest, and 0.0 at the saddle. Each was started from one pattern of spins, and other states of the spins or orbitals, which weren't searched, could shift the barrier.", "On the potential's vacancy and saddle, r²SCAN+U found forces of 0.72 eV/Å (rms). Relaxing them in r²SCAN+U moved atoms by up to 0.26 Å. That took 5 steps for the vacancy and 4 steps for the saddle.", "Of 26 candidate hops, the potential has a finished band for 19. With no correction for the cell's size, it has the limiting hop's top at 2.93 eV. The lowest hops that this calculation left to the potential are one from O3 to O3, of 2.98 Å along a, with its top at 2.67 eV; one from O3 to O3, of 2.90 Å along a, at 3.20 eV; one from O1 to O3, of 2.74 Å, at 4.08 eV. Those with no finished band include one from O1 to O3, of 4.71 Å, whose roughly relaxed middle lies at 4.54 eV.", "No barrier is given for the easiest path, since DFT didn't settle the saddle in 10 steps from the learned potential's structure.", "The potential's own barrier is rough, as any over 3 eV is, since a potential learns few cells that are so squeezed. To the potential this lattice is squeezed, with a mean pressure of 6.7 GPa, which can shift its own values. PET-OMat learned the oxides and fluorides of Cr with a Hubbard U. PET-OMat takes no spins as input, and learned mostly from parallel ones.", "In the supercell the potential has 2.26 eV for the saddle that limits its own easiest path, and on the same structures, with no atom moved, a second potential, MACE-MPA-0, has 1.50 eV.", "The remaining notes are on the crystal's structure and ground state.", "In its magnetic order, a distortion shifts atoms by up to 0.04 Å, which is averaged out in the structure that is given."]}, "run_times": {"this_property": ["The learned potential PET-OMat, relaxations and nudged elastic bands for a vacancy's hops, then single points of the smaller cell in MACE-MPA-0 (55 atoms, at least 19 paths, minima and saddles relaxed again with 223 atoms): 1.8 h on 16 vCPUs (AMD EPYC).", "The learned potential PET-OMat, finite-difference Hessian to precondition DFT's steps, 16 runs (55 atoms): 23 to 31 s each on 4 vCPUs, summing to 7.2 min.", "r²SCAN+U single point, 119 runs (55 atoms, 1 k-point, spin-polarised, charged cell): 18 to 44 s each on 4 vCPUs, summing to 59 min.", "Together these used 33 vCPU-hours."]}}